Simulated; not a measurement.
{"formula": "Nb2MnFe5B2", "space_group": "P4/mbm", "property": "altermagnetism and spin splitting", "method": {"name": "r²SCAN", "program": "The DFT code and BoltzTraP2 26.3.1", "known_error": "Its classing of a given order agreed with a second analysis for all 137 antiferromagnets in our tests, and r²SCAN overstated the largest splitting by 40% in the one metal that we set against photoemission (Yang et al., arXiv:2405.12575)."}, "notes": ["The remaining notes are on the crystal's structure and ground state.", "r²SCAN puts the magnetic metals Cr, Fe and Co too low in energy beside many of their compounds, so one that has been made can seem unstable, most of all where that element is among its competing phases.", "r²SCAN can give a metal moments that are too large, or that the real one lacks, and can choose the wrong order."], "caution": "Some of these results are doubtful; see the notes after them.", "structure": {"cell": {"a": 8.539, "c": 3.034}, "sites": [["Nb", "4g", 0.1762, 0.6762, 0], ["Mn", "2a", 0, 0, 0], ["Fe", "2c", 0, 0.5, 0.5], ["Fe", "8j", 0.0671, 0.2181, 0.5], ["B", "4g", 0.3793, 0.8793, 0]], "relaxed_in": "r²SCAN", "starting_structure": "a calculated one from the Alexandria database"}, "values": {"is_altermagnet": true, "largest_spin_moment_within_a_sphere_μB": 2.78, "wave_type": "d", "mean_splitting_in_the_top_1_eV_of_filled_states_eV": 0.022, "mean_splitting_in_the_bottom_1_eV_of_empty_states_eV": 0.029, "largest_splitting_in_those_filled_states_eV": 0.209, "largest_spin_polarisation_of_a_current_percent": null, "is_clearly_below_other_sorts_of_order": false, "best_other_order_less_best_altermagnet_meV_per_magnetic_atom": 0.3}, "ground_state": {"method": "r²SCAN", "program": "dft", "energy_above_hull_meV_per_atom": 179, "magnetic_order": "antiferromagnetic"}, "notes_on_the_results": {"notes": ["Those differ slightly, which adds to the error of any difference between the runs, and can by itself fail a check.", "In the calculated order, spins are opposed in half of the Fe1–Fe2 pairs at 2.47 Å and in all of the Fe2–Fe2 pairs at 2.59 Å. An element's sites are numbered as they come in the structure. The real crystal's pattern can be another.", "It is an altermagnet, of d-wave type. No translation or inversion takes one spin's atoms to the other's, but a twofold screw rotation does. So the two spins' bands are split, with a sign that changes across two surfaces through Γ. Of the orders that were searched, the best that isn't an altermagnet lies within 4 meV per Mn or Fe atom of it, which is too close to rank. An order that alternates from cell to cell is no altermagnet. For each of the 7 distinct ways to double the cell, the one that is most like this order was also run, with no atom moved from this order's own relaxed structure. The lowest of those, which alternates across the (100) planes, lies 18 meV per Mn or Fe atom higher. The energy that is given for the best other order counts the lowest of the doubled cells too.", "The splittings leave out spin–orbit coupling, and are between each band and the same band of the other spin at its k-point. A mean splitting is over a mesh of 1,009 k-points that is skewed to keep off the planes where symmetry allows no splitting. The largest splitting found in the top 1 eV of the filled states is 0.21 eV, between −0.10 and +0.11 eV from the Fermi level, at a point near k = (0.33, 0.17, 0.31). Bands are paired in order of energy, which understates a splitting where they cross. By BoltzTraP2, at 300 K and with one relaxation time for both spins, a current is polarised by 1% at most, which is less than the k-mesh resolves. Here k is in the reciprocal axes of the conventional cell.", "The remaining notes are on the crystal's structure and ground state.", "In its magnetic order, a distortion shifts atoms by up to 0.01 Å, which is averaged out in the structure that is given."]}, "run_times": {"this_property": ["r²SCAN single point with band energies, 2 runs (20 atoms, 400 k-points, bands at 252 k-points, spin-polarised): 65 s to 2.5 min each on 16 vCPUs.", "BoltzTraP2, band interpolation and Boltzmann transport for one spin (20 atoms, 15 bands, 266 irreducible k-points): 3 s on 16 vCPUs (AMD EPYC).", "r²SCAN single point, 5 runs (spin-polarised): from 30 s (20 atoms, 192 k-points) to 3.5 min (40 atoms, 96 k-points) on 16 vCPUs, summing to 7.2 min.", "r²SCAN single point, with its SCF unconverged, 3 runs (40 atoms, 96 k-points, spin-polarised): 16 to 28 min each on 16 vCPUs, summing to 60 min.", "r²SCAN single point, 3 runs (40 atoms, 96 k-points, spin-polarised): 25 to 30 min each on 32 vCPUs (Intel Xeon), summing to 80 min.", "Together these used 61 vCPU-hours."]}}